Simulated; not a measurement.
{"case": "P in place of Si at the interface of NiSi(010) on Si(001)", "method": "The results below are calculated by density functional theory, and not measured. Each follows the name of its functional. The learned potential PET-MAD relaxed 255 starting structures. From its lowest and displacements of the best, r²SCAN in our DFT code (PAW, 500 eV, Gaussian smearing of 0.1 eV) relaxed 25 to 0.02 eV/Å on a shifted 3×3 k-mesh, and gave the listed sites' values on 6×6. The slab has a dipole correction. Its two ends are held, at the distance that PET-MAD's relaxation or else the clean cell gave, unless r²SCAN's stress across it was over 0.3 GPa and so reset that. HSE06, also in our DFT code, ran on the whole cell at r²SCAN's structures. Its value is its difference from r²SCAN on 4×4, added to r²SCAN's. Taking that on 3×3 instead moves the energies and shifts that are given by up to 0.02 eV. For 3 of HSE06's sites our DFT code warned that a state with a gap or unpaired electrons might lie lower, which wasn't pursued. Band edges are the bulk crystal's in the same functional, placed in the cell by the potential at its atoms. For the lower density, only each region's lowest site, and any undistorted rival of a distorted one, were relaxed again by r²SCAN in a wider cell, with spin where they had it and values on 3×3. The meshes leave a change of under about 0.03 eV between the densities unresolved. A site has spin only where a moment is given. Nothing has spin–orbit coupling.", "check_against_measurements": "This method failed its check against measurements: r²SCAN missed 14 segregation and partition energies at silicides and germanides by 0.46 eV (root mean square), against 0.28 eV for guessing zero, though nearly all of those rest on one study each and about half weren't at equilibrium. Its shifts at the lowest site missed 22 measured changes in the effective barrier, mostly at unknown densities of dopant, by 0.26 eV, against 0.29 eV for guessing no change, and had the right sign for only 11 of the 15 that were 0.1 eV or more. No measurement tested the segregation energy from the semiconductor's interior, which site is lowest, the barriers themselves, or any value in HSE06 or at the lower density.", "numerical_checks": "In 24 cases at contacts, r²SCAN single points in VASP came within 0.08 eV of our DFT code's for one segregation energy each and any shift, and a finer k-mesh moved those by up to 0.04 eV. A longer search found no lower site for that energy but for a form of Se in Si that only a dense sheet can take. A slab thinner by a fifth moved four dopants' energies at one contact by up to 0.07 eV from the semiconductor's interior and 0.13 eV from the metal's.", "limits": "This is one ordered interface at 0 K, with one dopant atom in each cell. It has no steps, dislocations, vacancies, clusters or second phases, which can dominate a real sample, and nothing tests whether so much of the dopant would dissolve.", "interface": "Calculated figures here are r²SCAN's, unless another method is named. NiSi (MnP type, space group Pnma, with a = 5.11, b = 3.35 and c = 5.57 Å before straining) is laid with its (010) face on Si(001), and its [0 0 1] direction along the semiconductor's [1 0 0]. The semiconductor has r²SCAN's own lattice, and the contact is strained to fit it, by −2.2% along that direction and +6.6% across it. This orientation was picked because it fits a small cell, and needn't be the one in which a real film grows. The Si ends in a plane of 4 Si. The next plane has 2 Si, and the one over it 4 Ni and 4 Si. At the interface, 2 Si lie off the contact's own sites, and are counted with it. The bonds from the semiconductor to the contact, up to 1.2 times the sum of the covalent radii, are 6 Si–Ni of 2.38 to 2.42 Å and 4 Si–Si of 2.37 to 2.39 Å. The slab has 29 Å of the semiconductor under 16 Å of the contact. The contact's far face is held on the strained crystal's sites, and is bare. Hydrogen closes every bond of the semiconductor's far face. The learned potential PET-MAD searched over where each crystal ends and how the two lie, with single atoms of Ni and Si added or removed, and r²SCAN relaxed 10 of its lowest structures. The lowest of those was taken. Short anneals with that potential then found no lower arrangement of the same atoms. The search may have missed a lower structure, and kept only abrupt ones, so any mixing or further reaction of the two crystals is left out. The structure wasn't compared with a measured one.", "definitions": "The segregation energy is that of the cell with P on the lowest site found at the interface, less that with it on the lowest found in one side's interior, both in place of Si. It is negative where the dopant prefers the interface, which reaches from about 3.8 Å under the boundary to 4.1 Å over it. The boundary is the height at which Si, below, meets NiSi. The energies in sites count from that lowest site at the interface. Every cell is neutral and has one dopant, so in an interior too the dopants form a sheet. Its carriers can pass to the other side, 1 to 2 nm away, so that reference isn't a bulk crystal's at a set Fermi level. The shift is the doped cell's barrier for electrons less the clean cell's, from the electrostatic potential at the deep atoms of each side, so that it includes any band bending in the first 1 to 2 nm. The barrier for holes changes by as much the other way. A barrier lies between the Fermi level and a band edge of bulk Si, and is negative where the Fermi level is in that band. P was also tried in place of Ni or as an interstitial, with DFT only where the potential put that near the lowest. Sites that replace different atoms are compared at the chemical potentials that the crystals Si and NiSi set.", "warnings": ["Some of these results are doubtful; see the notes after them."], "dopant_density_in_1e14_per_cm2": 1.69, "segregation_energy_eV": {"from the interior of Si": {"r2SCAN": -0.74, "HSE06": -0.83}, "from the interior of NiSi": {"r2SCAN": -0.6, "HSE06": -0.66}}, "electron_barrier_shift_eV": {"r2SCAN": -0.07, "HSE06": -0.08}, "lowest_site_at_the_interface": {"relaxed_in": "r2SCAN", "place": "the first atomic layer of NiSi", "sort": "in place of Si", "height_over_the_boundary_A": 0.4, "neighbours": "4 Si at 2.25 to 2.38 Å and 1 Ni at 2.31 Å", "replaces_atom": 103}, "partition_energy_eV": {"inside NiSi less inside Si": {"r2SCAN": -0.14, "HSE06": -0.17}}, "barriers_eV": {"r2SCAN": {"clean": {"for electrons": 0.51, "for holes": 0.27}, "doped": {"for electrons": 0.44, "for holes": 0.34}}, "HSE06": {"clean": {"for electrons": 0.69, "for holes": 0.46}, "doped": {"for electrons": 0.61, "for holes": 0.54}}}, "at_a_lower_density_in_r2SCAN": {"dopant_density_in_1e14_per_cm2": 0.84, "segregation_energy_eV": {"from the interior of Si": -0.71, "from the interior of NiSi": -0.63}, "electron_barrier_shift_eV": -0.03, "neighbours_at_the_interface": "4 Si at 2.24 to 2.37 Å and 1 Ni at 2.32 Å"}, "sites": [{"relaxed_in": "r2SCAN", "place": "the interior of Si", "sort": "in place of Si", "height_over_the_boundary_A": -15.3, "neighbours": "4 Si at 2.36 Å", "replaces_atom": 43, "counts_as_the_interface": false, "energy_eV": {"r2SCAN": 0.74, "HSE06": 0.83}, "raises_the_upper_ends_levels_against_the_lowers_by_eV": {"r2SCAN": 0.61}}, {"relaxed_in": "r2SCAN", "place": "the seventh atomic layer of Si", "sort": "in place of Si", "height_over_the_boundary_A": -8.5, "neighbours": "4 Si at 2.35 to 2.36 Å", "replaces_atom": 48, "counts_as_the_interface": false, "energy_eV": {"r2SCAN": 0.64}, "raises_the_upper_ends_levels_against_the_lowers_by_eV": {"r2SCAN": 0.55}}, {"relaxed_in": "r2SCAN", "place": "the third atomic layer of Si", "sort": "in place of Si", "height_over_the_boundary_A": -3.1, "neighbours": "4 Si at 2.32 to 2.37 Å", "replaces_atom": 79, "counts_as_the_interface": true, "energy_eV": {"r2SCAN": 0.29, "HSE06": 0.29}, "electron_barrier_shift_eV": {"r2SCAN": -0.52, "HSE06": -0.68}}, {"relaxed_in": "r2SCAN", "place": "the second atomic layer of Si", "sort": "in place of Si", "height_over_the_boundary_A": -1.8, "neighbours": "4 Si at 2.33 to 2.41 Å", "replaces_atom": 80, "counts_as_the_interface": true, "energy_eV": {"r2SCAN": 0.18}, "electron_barrier_shift_eV": {"r2SCAN": -0.36}}, {"relaxed_in": "r2SCAN", "place": "the first atomic layer of Si", "sort": "in place of Si", "height_over_the_boundary_A": -0.5, "neighbours": "3 Si at 2.27 to 2.35 Å and 1 Ni at 2.49 Å", "replaces_atom": 81, "counts_as_the_interface": true, "energy_eV": {"r2SCAN": 0.19}, "electron_barrier_shift_eV": {"r2SCAN": -0.17}}, {"relaxed_in": "r2SCAN", "place": "the first atomic layer of NiSi", "sort": "in place of Si", "height_over_the_boundary_A": 0.4, "neighbours": "4 Si at 2.25 to 2.38 Å and 1 Ni at 2.31 Å", "replaces_atom": 103, "counts_as_the_interface": true, "energy_eV": {"r2SCAN": 0.0, "HSE06": 0.0}, "electron_barrier_shift_eV": {"r2SCAN": -0.07, "HSE06": -0.08}}, {"relaxed_in": "r2SCAN", "place": "the second atomic layer of NiSi", "sort": "in place of Si", "height_over_the_boundary_A": 1.8, "neighbours": "4 Ni at 2.21 to 2.27 Å and 1 Si at 2.22 Å", "replaces_atom": 94, "counts_as_the_interface": true, "energy_eV": {"r2SCAN": 0.2}, "electron_barrier_shift_eV": {"r2SCAN": -0.03}}, {"relaxed_in": "r2SCAN", "place": "the interior of NiSi", "sort": "in place of Si", "height_over_the_boundary_A": 8.1, "neighbours": "6 Ni at 2.24 to 2.41 Å", "replaces_atom": 138, "counts_as_the_interface": false, "energy_eV": {"r2SCAN": 0.63}}, {"relaxed_in": "r2SCAN", "place": "the interior of NiSi", "sort": "in place of Si", "height_over_the_boundary_A": 9.7, "neighbours": "6 Ni at 2.23 to 2.41 Å", "replaces_atom": 137, "counts_as_the_interface": false, "energy_eV": {"r2SCAN": 0.6, "HSE06": 0.66}}], "change_in_an_electrons_potential_energy": {"about": "In r²SCAN, with the dopant on that lowest site: the median over the other atoms in slices of 4 Å, against the deep atoms of Si.", "height_over_the_boundary_A": [-29, -26, -22, -18, -14, -10, -6, -2, 2, 6, 10, 14, 16], "eV": [0.0, 0.0, 0.0, 0.0, 0.0, 0.0, 0.0, 0.01, 0.04, 0.06, 0.07, 0.07, 0.07]}, "structures": {"about": "Cartesian positions in Å, both relaxed in r²SCAN. The doped one has the lowest site at the interface, and began from PET-MAD's relaxed structure. Atoms count from 1.", "cell": [[7.6993, 0.0, 0.0], [0.0, 7.6993, 0.0], [0.0, 0.0, 59.3897]], "boundary_z": 36.74, "held_atoms": [1, 2, 9, 10, 17, 18, 25, 26, 33, 34, 35, 36, 37, 38, 39, 40, 147, 148, 149, 150, 151, 152, 153, 154, 171, 172, 173, 174, 175, 176, 177, 178], "clean": ["Si 3.556 3.858 7.799", "Si 3.904 5.784 9.083", "Si 5.825 1.932 10.444", "Si 5.786 3.856 11.804", "Si 0.011 0.006 13.166", "Si 0.012 1.930 14.528", "Si 1.937 5.778 15.891", "Si 1.935 0.003 17.253", "Si 3.557 0.009 7.796", "Si 3.905 1.933 9.083", "Si 5.825 5.782 10.444", "Si 5.786 0.007 11.805", "Si 0.011 3.855 13.166", "Si 0.012 5.779 14.528", "Si 1.937 1.929 15.890", "Si 1.935 3.853 17.253", "Si 7.407 3.858 7.796", "Si 0.055 5.782 9.083", "Si 1.975 1.932 10.444", "Si 1.937 3.856 11.805", "Si 3.861 0.006 13.166", "Si 3.862 1.930 14.528", "Si 5.786 5.778 15.890", "Si 5.784 0.003 17.253", "Si 7.406 0.008 7.799", "Si 0.055 1.934 9.083", "Si 1.975 5.782 10.444", "Si 1.936 0.007 11.805", "Si 3.861 3.855 13.166", "Si 3.862 5.780 14.528", "Si 5.786 1.929 15.891", "Si 5.784 3.853 17.253", "H 2.082 3.857 7.602", "H 4.118 3.859 6.424", "H 2.084 0.009 7.591", "H 4.127 0.008 6.425", "H 0.279 3.859 6.425", "H 5.935 3.858 7.588", "H 5.932 0.008 7.600", "H 0.270 0.008 6.425", "Si 3.859 3.852 18.615", "Si 3.857 5.776 19.977", "Si 5.782 1.925 21.340", "Si 5.781 3.850 22.701", "Si 0.006 -0.002 24.063", "Si 0.001 1.922 25.426", "Si 1.928 5.769 26.794", "Si 1.928 0.003 28.147", "Si 3.855 3.844 29.509", "Si 3.859 0.002 18.615", "Si 3.858 1.926 19.977", "Si 5.782 5.775 21.338", "Si 5.780 -0.001 22.702", "Si 0.005 3.848 24.064", "Si 0.007 5.772 25.425", "Si 1.929 1.922 26.781", "Si 1.926 3.838 28.152", "Si 3.848 -0.007 29.513", "Si 0.009 3.852 18.615", "Si 0.008 5.776 19.977", "Si 1.932 1.925 21.338", "Si 1.931 3.848 22.702", "Si 3.855 -0.002 24.064", "Si 3.857 1.923 25.425", "Si 5.779 5.772 26.781", "Si 5.776 7.688 28.152", "Si -0.002 3.842 29.513", "Si 0.010 0.002 18.615", "Si 0.008 1.926 19.977", "Si 1.932 5.774 21.340", "Si 1.931 0.001 22.701", "Si 3.856 3.848 24.063", "Si 3.851 5.772 25.426", "Si 5.778 1.919 26.794", "Si 5.778 3.852 28.147", "Si 0.005 -0.005 29.509", "Si 3.829 5.765 30.875", "Si 5.771 1.904 32.279", "Si 5.777 3.892 33.576", "Si 0.016 0.007 34.948", "Si 7.343 1.905 36.366", "Si 3.870 1.921 30.871", "Si 5.776 5.771 32.189", "Si 5.762 7.633 33.616", "Si 7.671 3.826 34.983", "Si 0.278 5.784 36.328", "Ni 5.711 1.511 38.063", "Ni 5.641 5.404 40.013", "Ni 7.067 2.993 39.952", "Ni 7.149 6.713 38.418", "Si 4.907 7.123 38.496", "Si 7.265 0.743 39.878", "Si 0.269 5.192 39.936", "Si 5.413 3.681 38.493", "Ni 5.702 1.501 41.604", "Ni 5.645 5.414 43.167", "Ni 7.077 2.988 43.218", "Ni 7.123 6.811 41.546", "Si 4.842 7.041 41.595", "Si 7.313 0.703 43.198", "Si 0.212 5.178 43.202", "Si 5.453 3.766 41.587", "Si 5.757 5.413 37.058", "Si 7.679 1.916 30.875", "Si 1.922 5.754 32.279", "Si 1.927 0.042 33.577", "Si 3.866 3.857 34.947", "Si 3.494 5.755 36.365", "Si 0.021 5.770 30.871", "Si 1.927 1.921 32.189", "Si 1.912 3.784 33.616", "Si 3.821 7.676 34.983", "Si 4.127 1.934 36.328", "Ni 1.861 5.361 38.063", "Ni 1.791 1.555 40.013", "Ni 3.217 6.843 39.952", "Ni 3.299 2.863 38.418", "Si 1.058 3.274 38.496", "Si 3.416 4.592 39.878", "Si 4.119 1.342 39.936", "Si 1.563 7.531 38.493", "Ni 1.852 5.351 41.604", "Ni 1.795 1.564 43.167", "Ni 3.227 6.838 43.218", "Ni 3.274 2.961 41.546", "Si 0.992 3.191 41.595", "Si 3.464 4.552 43.198", "Si 4.061 1.329 43.202", "Si 1.604 7.615 41.587", "Si 1.907 1.563 37.058", "Ni 1.836 5.368 44.813", "Ni 1.794 1.559 46.457", "Ni 3.224 6.838 46.417", "Ni 3.272 2.939 44.824", "Si 1.011 3.174 44.820", "Si 3.465 4.565 46.432", "Si 4.068 1.321 46.430", "Si 1.603 7.654 44.816", "Ni 1.843 5.353 48.039", "Ni 1.795 1.554 49.633", "Ni 3.222 6.834 49.646", "Ni 3.274 2.944 48.051", "Si 0.991 3.185 48.040", "Si 3.461 4.565 49.681", "Si 4.069 1.315 49.676", "Si 1.602 7.620 48.042", "Ni 1.846 5.352 51.273", "Ni 1.801 1.547 52.890", "Ni 3.231 6.826 52.890", "Ni 3.276 2.932 51.273", "Si 1.002 3.167 51.273", "Si 3.466 4.553 52.890", "Si 4.075 1.312 52.890", "Si 1.611 7.626 51.273", "Ni 5.685 1.518 44.813", "Ni 5.644 5.409 46.457", "Ni 7.074 2.988 46.417", "Ni 7.122 6.789 44.824", "Si 4.860 7.024 44.820", "Si 7.315 0.715 46.432", "Si 0.219 5.170 46.430", "Si 5.453 3.804 44.816", "Ni 5.693 1.503 48.039", "Ni 5.645 5.404 49.633", "Ni 7.072 2.984 49.646", "Ni 7.124 6.794 48.051", "Si 4.840 7.035 48.040", "Si 7.311 0.716 49.681", "Si 0.220 5.164 49.676", "Si 5.452 3.770 48.042", "Ni 5.695 1.502 51.273", "Ni 5.651 5.397 52.890", "Ni 7.080 2.977 52.890", "Ni 7.125 6.782 51.273", "Si 4.851 7.017 51.273", "Si 7.315 0.703 52.890", "Si 0.225 5.162 52.890", "Si 5.460 3.776 51.273"], "doped": ["Si 3.556 3.858 7.773", "Si 3.904 5.784 9.057", "Si 5.824 1.927 10.418", "Si 5.783 3.850 11.779", "Si 0.008 -0.005 13.142", "Si 0.007 1.919 14.504", "Si 1.931 5.763 15.867", "Si 1.928 -0.013 17.229", "Si 3.557 0.009 7.770", "Si 3.905 1.933 9.057", "Si 5.824 5.777 10.418", "Si 5.784 0.000 11.779", "Si 0.008 3.845 13.141", "Si 0.007 5.768 14.504", "Si 1.931 1.913 15.867", "Si 1.928 3.836 17.230", "Si 7.407 3.858 7.770", "Si 0.055 5.782 9.057", "Si 1.975 1.927 10.418", "Si 1.934 3.850 11.780", "Si 3.858 -0.005 13.141", "Si 3.857 1.918 14.504", "Si 5.781 5.763 15.867", "Si 5.778 -0.013 17.230", "Si 7.406 0.008 7.773", "Si 0.055 1.934 9.057", "Si 1.974 5.776 10.418", "Si 1.934 0.001 11.779", "Si 3.858 3.845 13.142", "Si 3.857 5.768 14.504", "Si 5.781 1.914 15.867", "Si 5.778 3.837 17.230", "H 2.082 3.857 7.576", "H 4.118 3.859 6.398", "H 2.084 0.009 7.564", "H 4.127 0.008 6.399", "H 0.279 3.859 6.399", "H 5.935 3.858 7.562", "H 5.932 0.008 7.574", "H 0.270 0.008 6.398", "Si 3.852 3.832 18.593", "Si 3.849 5.755 19.955", "Si 5.773 1.901 21.319", "Si 5.771 3.826 22.679", "Si -0.006 -0.029 24.044", "Si -0.011 1.895 25.406", "Si 1.916 5.738 26.773", "Si 1.915 -0.028 28.124", "Si 3.837 3.810 29.495", "Si 3.852 -0.018 18.592", "Si 3.849 1.906 19.955", "Si 5.773 5.751 21.316", "Si 5.770 -0.026 22.681", "Si -0.006 3.821 24.043", "Si -0.006 5.744 25.407", "Si 1.917 1.893 26.760", "Si 1.913 3.806 28.132", "Si 3.832 -0.038 29.493", "Si 0.002 3.832 18.592", "Si 0.000 5.756 19.955", "Si 1.923 1.901 21.318", "Si 1.920 3.824 22.681", "Si 3.845 -0.029 24.044", "Si 3.845 1.895 25.404", "Si 5.765 5.740 26.765", "Si 5.761 7.658 28.132", "Si -0.013 3.807 29.496", "Si 0.002 -0.018 18.592", "Si -0.001 1.905 19.955", "Si 1.923 5.751 21.319", "Si 1.920 -0.025 22.681", "Si 3.845 3.821 24.042", "Si 3.840 5.743 25.406", "Si 5.765 1.890 26.774", "Si 5.763 3.819 28.133", "Si -0.008 -0.038 29.486", "Si 3.813 5.735 30.855", "Si 5.759 1.868 32.257", "Si 5.762 3.856 33.546", "Si -0.017 -0.022 34.951", "Si 7.324 1.890 36.352", "Si 3.851 1.884 30.859", "Si 5.762 5.739 32.164", "Si 5.749 7.598 33.594", "Si 7.653 3.785 34.951", "Si 0.246 5.729 36.316", "Ni 5.676 1.605 38.045", "Ni 5.639 5.422 40.134", "Ni 7.061 3.001 39.911", "Ni 7.169 6.621 38.416", "Si 4.997 7.179 38.545", "Si 7.259 0.734 39.831", "Si 0.276 5.166 39.969", "Si 5.396 3.784 38.522", "Ni 5.722 1.497 41.586", "Ni 5.650 5.416 43.132", "Ni 7.085 2.984 43.229", "Ni 7.141 6.831 41.551", "Si 4.828 7.072 41.610", "Si 7.322 0.711 43.202", "Si 0.224 5.178 43.200", "Si 5.454 3.731 41.615", "P 5.704 5.463 37.061", "Si 7.666 1.877 30.857", "Si 1.904 5.724 32.259", "Si 1.907 -0.006 33.584", "Si 3.849 3.800 34.902", "Si 3.471 5.686 36.310", "Si 0.006 5.738 30.848", "Si 1.907 1.875 32.183", "Si 1.892 3.753 33.589", "Si 3.821 7.640 34.970", "Si 4.110 1.902 36.306", "Ni 1.858 5.357 38.020", "Ni 1.795 1.544 39.994", "Ni 3.249 6.856 39.911", "Ni 3.304 2.898 38.392", "Si 1.063 3.275 38.484", "Si 3.404 4.606 39.888", "Si 4.115 1.383 39.929", "Si 1.570 7.524 38.476", "Ni 1.864 5.359 41.599", "Ni 1.805 1.567 43.161", "Ni 3.224 6.846 43.231", "Ni 3.268 2.962 41.541", "Si 0.981 3.183 41.581", "Si 3.459 4.558 43.198", "Si 4.078 1.336 43.202", "Si 1.623 7.617 41.581", "Si 1.892 1.564 37.044", "Ni 1.836 5.371 44.825", "Ni 1.796 1.565 46.463", "Ni 3.230 6.838 46.412", "Ni 3.279 2.942 44.824", "Si 1.019 3.175 44.824", "Si 3.471 4.564 46.434", "Si 4.065 1.322 46.436", "Si 1.606 7.663 44.818", "Ni 1.847 5.356 48.036", "Ni 1.797 1.554 49.632", "Ni 3.223 6.837 49.648", "Ni 3.275 2.948 48.056", "Si 0.990 3.190 48.042", "Si 3.462 4.569 49.683", "Si 4.074 1.316 49.673", "Si 1.605 7.620 48.042", "Ni 1.846 5.352 51.273", "Ni 1.801 1.547 52.890", "Ni 3.231 6.826 52.890", "Ni 3.276 2.932 51.273", "Si 1.002 3.167 51.273", "Si 3.466 4.553 52.890", "Si 4.075 1.312 52.890", "Si 1.611 7.626 51.273", "Ni 5.688 1.523 44.834", "Ni 5.647 5.412 46.459", "Ni 7.077 2.992 46.417", "Ni 7.126 6.788 44.813", "Si 4.869 7.024 44.816", "Si 7.319 0.712 46.431", "Si 0.218 5.174 46.433", "Si 5.459 3.815 44.807", "Ni 5.696 1.504 48.033", "Ni 5.646 5.405 49.634", "Ni 7.073 2.986 49.647", "Ni 7.125 6.796 48.057", "Si 4.840 7.036 48.041", "Si 7.311 0.719 49.684", "Si 0.223 5.166 49.675", "Si 5.454 3.772 48.044", "Ni 5.695 1.502 51.273", "Ni 5.651 5.397 52.890", "Ni 7.080 2.977 52.890", "Ni 7.125 6.782 51.273", "Si 4.851 7.017 51.273", "Si 7.315 0.703 52.890", "Si 0.225 5.162 52.890", "Si 5.460 3.776 51.273"]}, "notes_on_the_results": {"warnings": ["On some of the other sites r²SCAN's Fermi level reaches a band edge, which limits their shifts."]}, "run_times": ["r²SCAN relaxation in our DFT code, 29 runs (178 to 356 atoms): 211 to 758 s each on 16 vCPUs (AMD EPYC, Intel Xeon).", "search of the dopant's sites with the learned potential PET-MAD (178 atoms): 649 s on 16 vCPUs (Intel Xeon).", "r²SCAN single point in our DFT code, 25 runs (2 to 178 atoms): 3 to 1,533 s each on 16 vCPUs (AMD EPYC, Intel Xeon).", "HSE06 single point in our DFT code, 5 runs (178 atoms): 407 to 808 s each on 60 vCPUs (AMD EPYC, Intel Xeon).", "HSE06 single point in our DFT code, 5 runs (178 atoms): 417 to 501 s each on 32 vCPUs (AMD EPYC).", "r²SCAN relaxation in our DFT code, 3 runs (356 atoms): 314 to 366 s each on 32 vCPUs (AMD EPYC).", "r²SCAN single point in our DFT code, 4 runs (356 atoms): 265 to 509 s each on 32 vCPUs (AMD EPYC).", "r²SCAN band edges of a bulk crystal in our DFT code, 2 runs (2 atoms): 5 s each on 16 vCPUs (AMD EPYC).", "HSE06 band edges of a bulk crystal in our DFT code (2 atoms): 7 s on 16 vCPUs (AMD EPYC)."]}